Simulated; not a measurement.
{"formula": "CsHg2S2Cl", "space_group": "Pmmn", "property": "electric field gradients and quadrupole couplings", "method": {"name": "r²SCAN+rVV10", "program": "dft", "known_error": "These runs use's own PAW data, which differ from the ground state's."}, "notes": ["The gradients are for atoms at rest. Vzz is the tensor's principal value of largest size. A coupling is the size of eQVzz/h, for the isotope's tabulated quadrupole moment Q (Stone, IAEA, INDC(NDS)-0833, 2021). A site's number counts its element's sites in the structure's order.", "Spin–orbit coupling is left out, which can move the gradients at and beside Hg. In our tests it moved some heavy elements' by next to nothing, and Bi's in Bi₂Se₃ by over half.", "We haven't compared a gradient at Hg with measurement, so the known error doesn't cover it.", "The remaining notes are on the crystal's structure and ground state.", "The gap in r²SCAN+rVV10 is typically 20 to 30% too narrow, by our tests."], "structure": {"origin_choice": 2, "cell": {"a": 5.453, "b": 6.61, "c": 10.257}, "sites": [["Cs", "2a", 0.25, 0.25, 0.0019], ["Hg", "4e", 0.25, 0.0007, 0.6408], ["S", "2a", 0.25, 0.25, 0.4781], ["S", "2b", 0.25, 0.75, 0.8027], ["Cl", "2b", 0.25, 0.75, 0.1974]], "relaxed_in": "r²SCAN+rVV10", "starting_structure": "a calculated one from the Alexandria database"}, "values": {"sites": {"Cs": {"Vzz_1e21_V_per_m2": 11.7, "asymmetry": 0.28, "isotope": "133Cs", "quadrupole_coupling_size_MHz": 0.97, "highest_NQR_line_MHz": 0.206}, "Hg": {"Vzz_1e21_V_per_m2": -70.6, "asymmetry": 0.22, "Vzz_axis": "towards a neighbouring S", "isotope": "201Hg", "quadrupole_coupling_size_MHz": 661, "highest_NQR_line_MHz": 333}, "S1": {"Vzz_1e21_V_per_m2": -16.6, "asymmetry": 0.08, "isotope": "33S", "quadrupole_coupling_size_MHz": 27.8, "highest_NQR_line_MHz": 13.9}, "S2": {"Vzz_1e21_V_per_m2": -18.4, "asymmetry": 0.22, "isotope": "33S", "quadrupole_coupling_size_MHz": 30.9, "highest_NQR_line_MHz": 15.6}, "Cl": {"Vzz_1e21_V_per_m2": 0.97, "asymmetry": 0.71, "isotope": "35Cl", "quadrupole_coupling_size_MHz": 1.91, "highest_NQR_line_MHz": 1.03}}}, "ground_state": {"method": "r²SCAN+rVV10", "program": "dft", "energy_above_hull_meV_per_atom": 108, "magnetic_order": "none"}, "notes_on_the_results": {"notes": ["The remaining notes are on the crystal's structure and ground state.", "The crystal's relaxation began in space group P2_1/m with 12 atoms in the primitive cell, and ended within 0.03 Å of the higher symmetry of space group Pmmn."]}, "run_times": {"this_property": ["r²SCAN+rVV10 single point with electric field gradients (12 atoms, 108 k-points): 38 s on 4 vCPUs (Intel Xeon)."]}}